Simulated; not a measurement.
{"formula": "Pd3Au", "space_group": "I4/mmm", "property": "Mössbauer parameters", "of": {"nucleus": "197Au"}, "method": {"name": "r²SCAN", "program": "dft", "known_error": "Those of linear gold(I) were 11 to 38% too small, and those of square-planar gold(III) up to 1.9 mm/s off, most of all where the measured one is near zero. These runs use the DFT code's usual PAW data, as the ground state did."}, "notes": ["The hyperfine field rests on the calculated magnetic order, leaves out its orbital and dipolar parts, which can be as large, and isn't given as a value. It has hardly been tested at this nucleus, and may be several times off.", "Spin–orbit coupling is left out, which can move the gradients at and beside Au. In our tests it moved some heavy elements' by next to nothing, and Bi's in Bi₂Se₃ by over half.", "The gradients are those of the magnetic state, whose order, uneven filling of the orbitals or slight distortion can give a site a gradient or an asymmetry that the structure's symmetry forbids."], "caution": "The crystal's structure or ground state is in some doubt; see the notes after the results.", "structure": {"cell": {"a": 3.964, "c": 7.928}, "sites": [["Pd", "2a", 0, 0, 0], ["Pd", "4d", 0, 0.5, 0.25], ["Au", "2b", 0, 0, 0.5]], "relaxed_in": "r²SCAN", "starting_structure": "a calculated one from the Alexandria database"}, "values": {"sites": {"Au": {"isomer_shift_mm_per_s": null, "quadrupole_splitting_mm_per_s": 0.14, "Vzz_1e21_V_per_m2": 1.3, "asymmetry": 0, "Vzz_axis": "along c", "contact_hyperfine_field_T": null}}}, "ground_state": {"method": "r²SCAN", "program": "dft", "energy_above_hull_meV_per_atom": 0, "magnetic_order": "ferromagnetic"}, "notes_on_the_results": {"notes": ["The parameters are for atoms at rest. Velocities are for the γ ray of 77.3 keV. The splitting has the sign of eQVzz, for the ground level's tabulated quadrupole moment Q of +547 mb (Stone, IAEA, INDC(NDS)-0833, 2021).", "At Au the isomer shift comes out as +1.18 mm/s.", "At Au the calculation gives a contact hyperfine field of −14.2 T, counted as positive along the crystal's net spin moment.", "By Löwdin's projections in the DFT code, Au's d orbitals hold 9.71 electrons, and dxy + dx²−y² − (dxz + dyz)/2 − dz² is +0.01, with z along the axis of Vzz. These counts move charge from anions to cations, so they compare only between sites with like neighbours, and to about 0.03 electron. A positive imbalance makes Vzz more positive, but uneven p orbitals, which aren't counted, often outweigh it.", "The isomer shift is against a source in Pt, from the density at the nucleus by a straight line that is fitted to the measured shifts of 12 sites. It misses those by nearly a fifth of their range, so the shift isn't given as a value.", "The remaining notes are on the crystal's structure and ground state.", "DFT often gives a metal weak moments that the real one lacks, so this one's may not be real.", "Spin–orbit coupling takes the ground state's largest spin moment from 0.24 to 0.15 μB."]}, "run_times": {"this_property": ["r²SCAN single point with electric field gradients (4 atoms, 16,000 k-points, spin-polarised): 90 s on 16 vCPUs (Intel Xeon).", "r²SCAN single point with electric field gradients on a coarser k-mesh as a check (4 atoms, 6,615 k-points, spin-polarised): 3.3 min on 4 vCPUs (Intel Xeon).", "r²SCAN single point (4 atoms, 3,456 k-points, spin-polarised): 59 s on 4 vCPUs (AMD EPYC).", "Together these used 41 vCPU-minutes."]}}